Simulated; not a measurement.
{"material": "amorphous SiO₂/largely crystalline HfO₂ with an oxide layer of 75% La and 25% Tl", "family": "dipole layers between amorphous silica and largely crystalline hafnia", "design": {"dopant": "Tl", "codopant": "La", "share": 75}, "added_cations_1e14_per_cm2": {"La": 5.44, "Tl": 1.81}, "method": "Learned potentials made this structure. NEP89 quenched the two films, and PET-MAD relaxed them, and then, with every mass set to 25 u, melted the middle of the stack at 5000 K, held it at 3200 K for 4.5 ps, cooled it to 1400 K in 9 ps and then to 100 K, and relaxed it. r²SCAN at 500 eV (PAW, Γ point, dipole correction) then relaxed it for up to 12 steps, towards 0.12 eV/Å. Atoms tagged 0 stayed where the potentials put them, and those tagged 2 moved as one body. The undoped stacks' and crystalline oxides' values were calculated beforehand in the DFT code, with the same PAW files. A threshold shift is the vacuum step of a blank, which is the same stack with a layer of HfO₂, less this stack's.", "check_against_measurements": "This method missed its check: for six elements, differences between mean shifts were 0.32 V off, where 0.25 was allowed and predicting no change gives 0.44. That supports a large change's direction, and not its size. The other quantities are unchecked. No measured shift was compared for Tl.", "limits": "There is no silicon channel, gate metal or fixed charge, and the layer was put at the interface by hand. The potentials have no explicit long-range electrostatics. PET-MAD's energies favour large dipoles more than r²SCAN's do, so it probably exaggerates differences between layers. The slab's free faces can set its gap. The melt's height is fixed by an assumed volume for each oxide, which the added thickness mostly repeats.", "note": "This is one small glass. Its step scatters from glass to glass by 0.6 to 1.2 V, depending on the layer, so only the mean of many is a prediction. A state's shares are as the DFT code divides it among the atoms, and another division would give other shares.", "zero_of_the_shifts": "The blank only adds HfO₂ to HfO₂, which should shift nothing, yet its vacuum step lies 0.26 ± 0.05 V from that of the stack with no layer, for an unknown cause. So the zero of these shifts is unsure by about that much, and those from the blank were mostly more negative than the measured ones.", "threshold_shift_of_all_cells_V": {"mean": -0.825, "standard_error": 0.069, "cells": 127, "mean_from_the_stack_with_no_layer": -0.556}, "r2SCAN": {"vacuum_step_hafnia_less_silica_eV": -0.24, "slab_gap_eV": 3.285, "highest_filled_state_shares": {"O": 0.73, "Si": 0.0, "Hf": 0.04, "La": 0.0, "Tl": 0.22}, "lowest_empty_state_shares": {"O": 0.56, "Si": 0.38, "Hf": 0.01, "La": 0.04, "Tl": 0.01}, "threshold_shift_V": -1.352, "largest_force_left_eV_per_angstrom": 0.162, "dopants": {"La": {"effective_coordination_number": 5.66, "oxygen_bond_angstrom": 2.444, "share_of_its_oxygens_on_Si": 0.46, "share_of_its_oxygens_on_Hf": 0.58}, "Tl": {"effective_coordination_number": 4.77, "oxygen_bond_angstrom": 2.639, "share_of_its_oxygens_on_Si": 0.18, "share_of_its_oxygens_on_Hf": 0.91}}, "Si_O_Si_bridges": 39, "oxygens_on_one_Si": 17, "O_O_bonds": 0}, "structure_from_the_learned_potentials": {"cell_angstrom": [10.5, 10.5, 29.0], "elements": "O O O Si O Si O Si O O O Si Si O Si O Si O O Si O O O Si Si O O O Si Si O Si O Si O Si O Si O Si O O Si O Si O O O O Si O O O O O O O O O O Si O Si O Si O O O O O Si O O O O O Hf O Hf Hf Hf Hf O O O O Hf O O Hf O O Hf O O Hf O O Hf O O O Hf O O O O Hf O Hf Hf O O O Hf O Hf O Hf O Hf O O Hf O O O O O O O O O O Hf Hf O Hf O Hf O O Hf O O La La O O Tl La O La Tl La O O La O O O O", "tags": "000101100101110000010110110111000110101010011011010010101100001101010001111121112211212122222212221121112121221222111212111222212112112122122112111111111111111111", "positions_angstrom": [[5.747, 2.725, 7.433], [1.735, 3.892, 5.464], [0.318, 4.396, 7.611], [6.495, 2.816, 8.846], [6.294, 5.914, 7.293], [5.012, 2.698, 11.484], [1.413, 3.823, 9.967], [0.259, 4.372, 5.984], [9.318, 0.576, 5.203], [6.515, 7.548, 17.753], [5.131, 6.697, 5.197], [2.154, 8.193, 14.154], [0.62, 5.007, 9.092], [8.296, 2.399, 16.498], [8.843, 1.992, 5.863], [10.344, 5.91, 5.58], [7.461, 5.685, 8.395], [9.013, 8.357, 5.843], [1.593, 8.544, 7.567], [8.383, 1.266, 10.528], [6.5, 4.325, 5.242], [5.626, 8.948, 9.644], [2.813, 9.524, 13.497], [5.953, 2.95, 5.844], [1.603, 7.974, 9.088], [5.483, 9.85, 16.403], [3.918, 0.04, 8.43], [9.848, 5.369, 10.052], [8.695, 6.116, 10.919], [4.284, 8.952, 8.802], [9.634, 3.344, 5.373], [9.035, 6.769, 6.045], [1.346, 0.962, 8.235], [2.057, 2.815, 11.011], [6.056, 3.658, 12.318], [6.416, 5.857, 5.664], [0.477, 8.615, 10.011], [2.049, 9.017, 6.084], [7.28, 1.482, 9.352], [10.226, 0.905, 8.266], [7.422, 6.371, 9.886], [4.352, 7.884, 7.536], [3.193, 3.701, 6.193], [1.52, 6.331, 8.996], [6.639, 6.187, 16.75], [0.735, 9.336, 5.227], [3.051, 8.383, 9.722], [3.458, 3.31, 11.601], [9.304, 1.963, 7.432], [7.674, 3.611, 12.473], [8.743, 6.346, 7.617], [9.842, 10.011, 7.539], [1.451, 1.503, 11.531], [4.4, 3.028, 5.28], [0.896, 7.8, 13.154], [3.531, 5.275, 6.674], [5.321, 3.037, 9.926], [5.117, 1.213, 12.023], [7.236, 1.981, 5.528], [2.794, 10.474, 6.192], [9.833, 9.723, 5.939], [7.792, 6.409, 5.089], [8.526, 1.996, 14.943], [8.29, 5.1, 12.167], [3.943, 6.858, 6.3], [9.834, 1.08, 9.812], [7.516, 4.09, 8.712], [8.892, 7.481, 11.731], [2.828, 7.73, 5.486], [3.059, 2.506, 7.315], [2.815, 0.906, 7.544], [8.371, 2.62, 11.413], [2.333, 8.159, 20.343], [1.121, 1.44, 17.191], [0.27, 5.027, 15.244], [7.388, 6.91, 15.458], [0.379, 5.719, 23.48], [8.868, 5.688, 19.738], [0.676, 3.206, 16.08], [0.182, 4.39, 19.689], [2.13, 8.383, 22.376], [7.378, 5.72, 23.48], [5.312, 5.419, 16.177], [10.134, 1.795, 14.806], [7.38, 6.972, 21.897], [8.095, 10.055, 16.973], [9.128, 8.383, 22.378], [3.582, 10.476, 19.189], [7.377, 4.248, 22.092], [5.626, 3.132, 22.382], [0.378, 9.498, 22.093], [9.127, 4.572, 23.908], [7.38, 0.467, 23.486], [7.376, 1.721, 21.905], [5.76, 3.161, 20.402], [0.379, 0.466, 23.487], [5.633, 9.82, 23.908], [2.128, 4.57, 23.91], [3.588, 6.494, 19.749], [1.589, 2.897, 20.085], [7.381, 9.5, 22.089], [5.658, 8.338, 20.127], [7.28, 4.164, 19.377], [9.008, 3.214, 20.171], [5.623, 1.764, 23.859], [9.046, 8.351, 20.236], [2.127, 7.012, 23.848], [0.478, 7.945, 19.625], [5.628, 7.015, 23.85], [3.877, 5.719, 23.478], [7.404, 7.139, 19.729], [3.875, 4.246, 22.09], [9.126, 9.818, 23.911], [9.13, 1.762, 23.859], [4.35, 3.68, 16.984], [0.711, 9.974, 19.033], [7.324, 9.031, 15.403], [2.126, 1.76, 23.861], [1.859, 1.167, 18.981], [5.626, 4.574, 23.904], [4.878, 1.627, 19.568], [6.026, 5.685, 19.859], [7.421, 0.781, 14.749], [2.126, 3.129, 22.385], [0.378, 6.971, 21.895], [3.879, 6.972, 21.895], [2.131, 9.817, 23.906], [3.662, 5.053, 18.34], [9.131, 7.013, 23.852], [6.107, 2.844, 18.08], [1.511, 5.967, 19.544], [0.378, 1.719, 21.903], [3.54, 2.316, 18.327], [6.115, 9.068, 13.729], [9.126, 3.131, 22.384], [4.979, 9.127, 18.343], [3.875, 1.72, 21.903], [5.631, 8.383, 22.376], [0.273, 4.085, 17.784], [3.881, 0.467, 23.486], [3.883, 9.499, 22.092], [3.043, 6.888, 14.525], [6.672, 1.215, 16.883], [0.378, 4.246, 22.093], [5.118, 2.064, 15.812], [10.453, 9.821, 16.669], [9.56, 6.587, 14.167], [6.167, 0.362, 18.766], [1.533, 8.522, 15.624], [5.086, 6.248, 13.678], [4.63, 0.347, 14.185], [2.601, 3.728, 15.982], [1.984, 6.29, 16.749], [8.723, 0.565, 19.881], [0.299, 9.69, 11.902], [8.094, 3.26, 13.97], [3.632, 7.679, 18.124], [6.75, 8.798, 11.518], [0.207, 7.604, 17.721], [7.51, 5.144, 17.585], [9.147, 8.832, 14.666], [8.322, 10.466, 11.462]]}, "structure_after_r2SCAN": {"cell_angstrom": [10.5, 10.5, 29.0], "elements": "O O O Si O Si O Si O O O Si Si O Si O Si O O Si O O O Si Si O O O Si Si O Si O Si O Si O Si O Si O O Si O Si O O O O Si O O O O O O O O O O Si O Si O Si O O O O O Si O O O O O Hf O Hf Hf Hf Hf O O O O Hf O O Hf O O Hf O O Hf O O Hf O O O Hf O O O O Hf O Hf Hf O O O Hf O Hf O Hf O Hf O O Hf O O O O O O O O O O Hf Hf O Hf O Hf O O Hf O O La La O O Tl La O La Tl La O O La O O O O", "tags": "000101100101110000010110110111000110101010011011010010101100001101010001111121112211212122222212221121112121221222111212111222212112112122122112111111111111111111", "positions_angstrom": [[5.747, 2.725, 7.433], [1.735, 3.892, 5.464], [0.318, 4.396, 7.611], [6.467, 2.841, 8.853], [6.294, 5.914, 7.293], [4.928, 2.789, 11.451], [1.31, 3.885, 9.995], [0.259, 4.372, 5.984], [9.318, 0.576, 5.203], [6.174, 7.708, 17.604], [5.131, 6.697, 5.197], [1.837, 8.203, 14.092], [0.561, 5.059, 9.091], [8.068, 2.506, 16.402], [8.843, 1.992, 5.863], [10.344, 5.91, 5.58], [7.461, 5.685, 8.395], [9.013, 8.357, 5.843], [1.593, 8.544, 7.567], [8.372, 1.377, 10.515], [6.5, 4.325, 5.242], [5.637, 8.965, 9.614], [2.243, 9.742, 13.719], [5.953, 2.95, 5.844], [1.585, 8.022, 9.108], [5.242, 10.004, 16.233], [3.918, 0.04, 8.43], [9.771, 5.445, 10.016], [8.625, 6.208, 10.875], [4.281, 8.953, 8.8], [9.634, 3.344, 5.373], [9.035, 6.769, 6.045], [1.346, 0.962, 8.235], [1.972, 2.909, 11.05], [5.985, 3.759, 12.24], [6.416, 5.857, 5.664], [0.485, 8.749, 9.987], [2.049, 9.017, 6.084], [7.251, 1.505, 9.345], [10.226, 0.905, 8.266], [7.347, 6.403, 9.85], [4.352, 7.884, 7.536], [3.193, 3.701, 6.193], [1.458, 6.382, 9.002], [6.411, 6.349, 16.641], [0.735, 9.336, 5.227], [3.058, 8.372, 9.718], [3.391, 3.429, 11.564], [9.304, 1.963, 7.432], [7.596, 3.73, 12.406], [8.743, 6.346, 7.617], [9.842, 10.011, 7.539], [1.376, 1.613, 11.618], [4.4, 3.028, 5.28], [0.889, 7.71, 12.846], [3.531, 5.275, 6.674], [5.262, 3.071, 9.888], [4.959, 1.307, 12.002], [7.236, 1.981, 5.528], [2.794, 10.474, 6.192], [9.833, 9.723, 5.939], [7.792, 6.409, 5.089], [8.309, 2.08, 14.854], [8.206, 5.221, 12.13], [3.943, 6.858, 6.3], [9.818, 1.131, 9.802], [7.516, 4.09, 8.712], [8.818, 7.595, 11.639], [2.828, 7.73, 5.486], [3.059, 2.506, 7.315], [2.815, 0.906, 7.544], [8.334, 2.766, 11.34], [2.034, 8.295, 20.207], [0.911, 1.515, 17.049], [0.048, 5.072, 15.094], [7.2, 7.071, 15.37], [0.054, 5.828, 23.342], [8.616, 5.79, 19.732], [0.427, 3.287, 15.976], [-0.109, 4.535, 19.584], [1.805, 8.492, 22.237], [7.053, 5.829, 23.342], [5.168, 5.485, 16.041], [9.905, 1.808, 14.742], [7.054, 7.081, 21.758], [7.89, 10.153, 16.798], [8.803, 8.492, 22.24], [3.29, 10.61, 19.034], [7.051, 4.357, 21.954], [5.3, 3.241, 22.244], [0.052, 9.607, 21.954], [8.802, 4.681, 23.769], [7.054, 0.576, 23.348], [7.051, 1.83, 21.766], [5.444, 3.268, 20.266], [0.053, 0.575, 23.348], [5.308, 9.929, 23.769], [1.803, 4.678, 23.771], [3.355, 6.705, 19.615], [1.289, 3.027, 19.962], [7.056, 9.61, 21.95], [5.263, 8.391, 19.957], [6.982, 4.252, 19.317], [8.71, 3.31, 20.02], [5.298, 1.873, 23.72], [8.7, 8.479, 20.093], [1.801, 7.121, 23.709], [0.158, 8.097, 19.531], [5.303, 7.124, 23.711], [3.552, 5.828, 23.34], [7.123, 7.197, 19.562], [3.55, 4.355, 21.951], [8.801, 9.927, 23.772], [8.805, 1.871, 23.72], [4.096, 3.828, 16.885], [0.406, 10.125, 18.919], [7.076, 9.185, 15.223], [1.8, 1.868, 23.722], [1.579, 1.295, 18.869], [5.3, 4.683, 23.766], [4.589, 1.728, 19.441], [5.722, 5.793, 19.779], [7.151, 0.928, 14.637], [1.801, 3.238, 22.246], [0.053, 7.08, 21.756], [3.553, 7.081, 21.756], [1.806, 9.926, 23.767], [3.424, 5.241, 18.188], [8.805, 7.122, 23.714], [5.865, 2.995, 17.945], [1.223, 6.109, 19.379], [0.053, 1.828, 21.764], [3.274, 2.477, 18.227], [5.778, 9.177, 13.604], [8.801, 3.24, 22.245], [4.691, 9.242, 18.173], [3.55, 1.829, 21.764], [5.306, 8.492, 22.237], [0.028, 4.213, 17.662], [3.555, 0.576, 23.347], [3.558, 9.608, 21.953], [2.963, 7.191, 14.642], [6.404, 1.358, 16.754], [0.053, 4.355, 21.954], [4.838, 2.18, 15.704], [10.189, 9.93, 16.541], [9.437, 6.765, 14.094], [5.881, 0.474, 18.61], [0.747, 8.175, 15.316], [4.846, 6.373, 13.611], [4.296, 0.461, 14.133], [2.348, 3.845, 15.89], [1.616, 6.318, 16.745], [8.427, 0.664, 19.754], [0.184, 9.774, 11.932], [7.976, 3.379, 13.906], [3.286, 7.865, 17.95], [6.711, 8.949, 11.528], [-0.148, 7.763, 17.652], [7.29, 5.437, 17.626], [8.796, 9.045, 14.281], [8.28, 10.621, 11.495]]}, "run_times": ["melt and quench of 2 cells with the learned potential PET-MAD, 64 runs (162 atoms): 4,202 to 8,250 s each on 4 vCPUs (AMD EPYC).", "r²SCAN relaxation, 127 runs (162 atoms): 141 to 1,299 s each on 16 vCPUs (AMD EPYC, Intel Xeon).", "HSE06 single point, 4 runs (162 atoms): 503 to 770 s each on 16 vCPUs (AMD EPYC, Intel Xeon)."]}